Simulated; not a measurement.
{"formula": "ErHCl", "space_group": "R-3m", "property": "Seebeck coefficient against doping and temperature", "of": {"carriers": "electrons"}, "method": {"name": "Boltzmann equation at a constant relaxation time, on r²SCAN's bands with spin–orbit coupling and without rVV10", "program": "VASP 6.6.1 and BoltzTraP2 26.3.1", "known_error": "In our tests on six undoped semimetals at 300 K, it had the wrong sign in four, and missed the measured coefficients by 9 to 177 μV/K. In later tests with our DFT code on ScAs and WSi₂, whose bands overlap by over 1 eV, it had the right signs, and missed their small coefficients by up to 7 μV/K. Our only test on a doped crystal whose bands overlap by over 0.1 eV in r²SCAN was Cu₃SbSe₄, which is really a semiconductor, and there it missed measured coefficients by up to 340 μV/K."}, "notes": ["The bands are VASP's, with its own PAW files, since our DFT code can't give spin–orbit coupling with the PAW files that we made to hold 4f in the core. So their gap without the coupling can differ from the ground state's.", "BoltzTraP2 interpolated the bands from 503 k-points that symmetry leaves distinct, and misses further points near the edges by about 1 meV.", "Each mass is that of one parabolic band with as many electrons and the same conductivity or Seebeck coefficient. Those are of the electrons alone, and count the undoped crystal's own among them.", "While one sign of carrier conducts, the coefficient depends on how the relaxation time changes with energy, and not on its length. The second set of values has scattering in proportion to the density of states, which in doped crystals missed measurements by more, nearly always falling short, and sometimes had the wrong sign. Among undoped semimetals it had the measured sign in CoSi, NbP, NbAs, TaAs and ScAs, but on r²SCAN's bands not in Fe₂VAl.", "Doping only moves the Fermi level in the static crystal's bands, which is crude at 10²¹ per cm³. Phonon drag and polarons are left out, and whether the crystal can be so doped or so heated isn't calculated.", "The remaining notes are on the crystal's structure and ground state.", "Er is calculated as trivalent, with its 4f electrons held in the core, so their moment and levels are left out. Its PAW file is pslibrary's, regenerated with an added f projector that was set by agreement with VASP."], "caution": "Some of these results are doubtful; see the notes after them.", "structure": {"cell": {"a": 3.676, "c": 26.955}, "sites": [["Er", "6c", 0, 0, 0.1172], ["H", "6c", 0, 0, 0.1971], ["Cl", "6c", 0, 0, 0.3885]], "relaxed_in": "r²SCAN+rVV10", "starting_structure": "a measured one from the Crystallography Open Database"}, "values": {"net_doping_per_cm3": [1e+18, 1e+19, 1e+20, 1e+21], "seebeck_coefficient_microvolt_per_K": {"300 K": [-23, -23, -24, -22], "600 K": [-33, -33, -35, -38], "900 K": [-36, -36, -39, -48]}, "seebeck_coefficient_with_scattering_by_density_of_states_microvolt_per_K": {"300 K": [46, 45, 35, -13], "600 K": [89, 89, 85, 21], "900 K": [87, 87, 87, 57]}, "seebeck_coefficient_by_axis_microvolt_per_K": {"a": {"300 K": [-23, -23, -24, -22], "600 K": [-32, -32, -34, -38], "900 K": [-35, -36, -38, -48]}, "c": {"300 K": [-39, -38, -29, 6], "600 K": [-75, -74, -65, -11], "900 K": [-98, -97, -88, -31]}}, "conductivity_over_relaxation_time_1e18_per_ohm_m_s": {"300 K": [50, 50, 52, 68], "600 K": [51, 51, 53, 67], "900 K": [53, 53, 54, 67]}, "conductivity_over_relaxation_time_by_axis_1e18_per_ohm_m_s": {"a": {"300 K": [74, 74, 76, 100], "600 K": [76, 76, 78, 99], "900 K": [78, 78, 80, 100]}, "c": {"300 K": [3.3, 3.3, 3.5, 3.6], "600 K": [2.5, 2.5, 2.7, 3.3], "900 K": [2.0, 2.0, 2.1, 2.9]}}, "undoped_seebeck_coefficient_microvolt_per_K": {"300 K": -23, "600 K": -33, "900 K": -36}, "undoped_seebeck_coefficient_with_scattering_by_density_of_states_microvolt_per_K": {"300 K": 46, "600 K": 89, "900 K": 87}, "undoped_seebeck_coefficient_by_axis_microvolt_per_K": {"a": {"300 K": -23, "600 K": -32, "900 K": -35}, "c": {"300 K": -39, "600 K": -76, "900 K": -98}}, "undoped_conductivity_over_relaxation_time_1e18_per_ohm_m_s": {"300 K": 50, "600 K": 51, "900 K": 53}, "undoped_conductivity_over_relaxation_time_by_axis_1e18_per_ohm_m_s": {"a": {"300 K": 74, "600 K": 76, "900 K": 78}, "c": {"300 K": 3.3, "600 K": 2.5, "900 K": 2.0}}, "undoped_carriers_of_each_sign_per_cm3": {"300 K": 5.5e+20, "600 K": 5.8e+20, "900 K": 6.2e+20}, "fermi_level_above_the_conduction_band_bottom_eV": {"300 K": [0.1, 0.1, 0.11, 0.19], "600 K": [0.08, 0.08, 0.1, 0.19], "900 K": [0.06, 0.06, 0.07, 0.17]}, "conductivity_mass_in_electron_masses": {"300 K": [0.94, 0.94, 0.95, 1.0], "600 K": [0.97, 0.98, 0.98, 1.0], "900 K": [1.0, 1.0, 1.0, 1.1]}, "seebeck_mass_in_electron_masses": {"300 K": [2.3, 2.3, 2.3, 2.1], "600 K": [2.2, 2.2, 2.2, 2.0], "900 K": [2.0, 2.0, 2.0, 1.9]}, "highest_power_factor_over_relaxation_time_1e10_W_per_m_K2_s": {"300 K": 3.4, "600 K": 9.7, "900 K": 15}, "doping_at_that_power_factor_per_cm3": {"300 K": 5e+20, "600 K": 1e+21, "900 K": 1e+21}, "seebeck_coefficient_at_that_power_factor_microvolt_per_K": {"300 K": -24, "600 K": -38, "900 K": -48}, "overlap_of_these_bands_eV": 0.52}, "ground_state": {"method": "r²SCAN+rVV10", "program": "our DFT code", "energy_above_hull_meV_per_atom": 0, "magnetic_order_without_4f_moments": "none"}, "notes_on_the_results": {"notes": ["The undoped crystal's own electrons and holes change the coefficient by 10 μV/K or more up to 10²¹ per cm³ at 300 K, up to 10²¹ at 600 K and up to 10²¹ at 900 K, and the second set's often at heavier doping and lower temperature too. Those values hang on the overlap, and on giving electrons and holes the same relaxation time. r²SCAN can close a real gap. In our DFT code and without spin–orbit coupling, HSE06 gives these bands no gap.", "The bands have an overlap of 0.52 eV, against an overlap of 0.61 eV without spin–orbit coupling. A narrow gap or an overlap can change much with the method, and these results with it. The 4f electrons of Er are held in the core. That leaves out their moments, which would scatter the carriers, and their levels, which may lie in the gap and trap them.", "Within 0.3 eV of their bottom, the conduction bands have minima at the zone-boundary point k = (0.5, 0, 0.5) (3 valleys). Here k is in the reciprocal axes of the conventional cell. Valleys with a barrier of under 15 meV between them count as one.", "If the real crystal has a gap, even HSE06 may leave it too narrow or closed, since the structure was relaxed without one, which can move the bonds that set it.", "The undoped values hang on the overlap, and the coefficient above all on the assumption that electrons and holes have the same relaxation time. At 300, 600 and 900 K the two sets disagree even in its sign, so the bands alone don't settle it.", "The values without an axis are for grains of all orientations side by side. It can conduct under 5% as well along c as it does at best, so the coefficient there is of little use, and a few carriers of the other sign can set it.", "The highest power factor is sought among the dopings of 10¹⁷ to 10²¹ per cm³ that give the coefficient the carriers' own sign, and leave the Fermi level within 0.5 eV of the overlap. At 600 and 900 K it is still rising at one of those limits. At 300, 600 and 900 K its coefficient is under 100 μV/K in size, so the carriers' own conduction of heat would leave a poor thermoelectric."]}, "run_times": {"this_property": ["VASP, r²SCAN single point, 2 runs (6 atoms): 33 s (64 k-points, light settings) and 53 s (512 k-points) on 4 vCPUs.", "VASP, r²SCAN single point with band energies (6 atoms, 512 k-points, bands at 591 k-points): 10 min on 4 vCPUs (AMD EPYC).", "VASP, r²SCAN+SOC single point with band energies, 3 runs (6 atoms, 578 k-points): from 8.3 min (bands at 49 k-points) to 14 min (bands at 285 k-points) on 16 vCPUs, summing to 33 min.", "BoltzTraP2, band interpolation and Boltzmann transport (6 atoms, 5 bands, 503 irreducible k-points): 6 s on 4 vCPUs (AMD EPYC).", "BoltzTraP2, band interpolation and search for valleys (6 atoms, 5 bands, 503 irreducible k-points): 5 s on 4 vCPUs (AMD EPYC).", "Together these used 9.5 vCPU-hours."]}}